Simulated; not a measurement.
{"formula": "Sm3WO6(BO3)", "space_group": "P6_3", "property": "refractive index and optical absorption", "method": {"name": "r²SCAN by independent particles, moved to HSE06's gap, without excitons, local fields, phonons or spin–orbit coupling", "program": "our DFT code"}, "notes": ["If p, d or f levels of W form a band edge, spin–orbit coupling mixes them, which can brighten a weak or forbidden transition, though not one that parity forbids. The 4f electrons of Sm are held in the core, so every transition from or to them is missing, and the real crystal can absorb light below these onsets.", "The onsets share the error of HSE06's gap. In our tests on 35 oxides of early transition metals to which it gave over 4 eV, HSE06's gap was always wider than the measured one, mostly an edge of absorption, by 1.0 eV on average.", "Coordinates of k are in the reciprocal axes of the conventional cell.", "The remaining notes are on the crystal's structure and ground state.", "Sm is calculated as trivalent, with its 4f electrons held in the core, so their moment and levels are left out. Its PAW file is pslibrary's, regenerated with an added f projector that was set by agreement with VASP.", "Sm's empty 4f level may really lie below the conduction band, and narrow the gap.", "The gap in r²SCAN is usually too narrow, unless a real 4f level lies inside it.", "The ground state's values with spin–orbit coupling are our DFT code's without it, plus the changes that VASP finds in r²SCAN, since our DFT code can't add it with our PAW files that hold 4f electrons in the core."], "caution": "Some of these results are doubtful; see the notes after them.", "values": {"refractive_index_at_long_wavelengths": 2.02, "electronic_permittivity": 4.06, "refractive_index_at_589_nm": 2.06, "refractive_index_at_589_nm_by_polarisation": {"across c": 2.04, "along c": 2.08}, "birefringence_at_long_wavelengths": 0.035, "birefringence_at_589_nm": 0.04, "abbe_number": 36, "onset_of_direct_absorption_at_1_per_μm_eV": 5.09, "onset_above_band_gap_eV": 0.2, "onset_of_direct_absorption_at_10_per_μm_eV": 5.44, "direct_absorption_at_589_nm_per_μm": 0, "efficiency_of_an_ideal_solar_cell_0.5_μm_thick_by_direct_absorption_percent": 0.0}, "structure": {"cell": {"a": 8.602, "c": 5.457}, "sites": [["Sm", "6c", 0.0838, 0.3584, 0], ["W", "2b", "1/3", "2/3", 0.4583], ["B", "2a", 0, 0, 0.3409], ["O", "6c", 0.048, 0.1778, 0.3496], ["O", "6c", 0.1366, 0.6204, 0.229], ["O", "6c", 0.1992, 0.73, 0.6631]], "relaxed_in": "r²SCAN", "starting_structure": "a calculated one from the Materials Project"}, "ground_state": {"method": "r²SCAN", "program": "our DFT code", "energy_above_hull_meV_per_atom": 0, "magnetic_order_without_4f_moments": "none"}, "notes_on_the_results": {"notes": ["Every transition is moved up by 1.09 eV, which makes the least direct gap 4.94 eV, as in HSE06. The band gap in HSE06 is 4.89 eV, and without phonons nothing is absorbed between the two.", "The transition across r²SCAN's least direct gap, at a point near k = (0, 0, 0.04), is forbidden or nearly so: its Kane energy 2|p|²/m is under 0.01 eV. The first transition at that point whose mean Kane energy is 1 eV or more lies 0.89 eV higher.", "The polarisations' onsets lie close together: their spread, from where one reaches 1 per μm to where all do, is 0.01 eV.", "Up to 12 eV, the mean ε₂, smoothed, has peaks of 4.6 at 6.1 eV and 6.4 at 9.6 eV.", "Spin–orbit coupling, which is left out, narrows the least direct gap by an estimated 0.07 eV, and may move the onsets by as much."], "on_the_method": {"known_error": "We have no test with 4f electrons held in the core, and in our tests on 54 other crystals with direct gaps over 1.2 eV, it missed the refractive index measured below the gap by 3% on average."}}, "run_times": {"this_property": ["Our DFT code, HSE06 single point with band energies (28 atoms, 36 k-points, bands at 3 k-points): 3.1 min on 16 vCPUs (AMD EPYC).", "Our DFT code, r²SCAN single point with independent-particle optics, 2 runs (28 atoms, 80 k-points): 50 s (1 k-point for the optics, 87 empty bands) and 15 min (118 empty bands) on 4 vCPUs (AMD EPYC).", "Together these used 1.9 vCPU-hours."]}}